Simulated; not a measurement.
{"formula": "CoRhSe4", "space_group": "P2/m", "property": "band gap", "method": {"name": "HSE06, without phonons or spin–orbit coupling", "program": "dft", "known_error": "In our tests HSE06 closed several narrow gaps, of up to 0.3 eV, and an optical one of 0.75 eV. A zero can also be false where the real crystal has a lower symmetry."}, "notes": ["The calculation keeps the crystal's symmetry, so it could miss a gap that needs orbitals or charges to order, or atoms to pair."], "values": {"band_gap_eV": 0.0}, "structure": {"cell": {"a": 5.082, "b": 3.536, "c": 6.183, "beta": 90.04}, "sites": [["Co", "1a", 0, 0, 0], ["Rh", "1f", 0, 0.5, 0.5], ["Se", "2m", 0.2577, 0, 0.3194], ["Se", "2n", 0.2454, 0.5, 0.844]], "relaxed_in": "r²SCAN+rVV10", "starting_structure": "a calculated one from the Alexandria database"}, "ground_state": {"method": "r²SCAN+rVV10", "program": "dft", "energy_above_hull_meV_per_atom": 74, "band_gap_eV": 0.0, "magnetic_order": "none"}, "notes_on_the_results": {"notes": ["The remaining notes are on the crystal's structure and ground state.", "Another structure of this formula, one built by analogy with a form of CoRhS₄, in space group P2_1/c, lies 74 meV per atom below the crystal."]}, "run_times": {"this_property": ["HSE06 single point with band energies (6 atoms, 144 k-points, bands at 8 k-points): 1.9 min on 16 vCPUs (AMD EPYC).", "HSE06 single point (6 atoms, 144 k-points): 76 s on 16 vCPUs (AMD EPYC).", "Together these used 51 vCPU-minutes."]}}